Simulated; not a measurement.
{"formula": "Sr2RhSi", "space_group": "Amm2", "property": "relaxed structure and formation energy", "method": {"name": "r²SCAN", "program": "dft", "known_error": "On alloys and other crystals with few anions or none in our tests, it missed measured formation enthalpies by 0.05 eV per atom and volumes by 1.5% on average. Its competing phases and elements may have used any of our builds. Put on one zero, their energies agreed within 0.13 meV per atom in nine of ten, but about one magnetic run in fifty ended in another state."}, "notes": ["A learned potential took the relaxation's first steps, and DFT finished it. No distortion of lower symmetry was looked for, except any that an order of spins or orbitals brings, so the crystal may be unstable against one.", "The hull is built from a list of measured and predicted phases of these elements, in the same method. Most of those were relaxed by a learned potential and then loosely by DFT, which in a few left the potential's cell as it was.", "In our tests the cohesive energies of 22 transition metals missed by 0.4 eV per atom on average, and a compound carries its elements' errors in proportion.", "The states at the Fermi level are averaged over about 0.1 eV.", "A label such as Sr1 counts that element's sites, in the structure's order.", "The formation energy is relative to fcc Sr (ferromagnetic in r²SCAN, unlike the real metal; the moments lower that metal by about 8 meV per Sr atom), fcc Rh and diamond Si."], "caution": "Some of these results are doubtful; see the notes after them.", "values": {"formation_energy_eV_per_atom": -0.552, "energy_above_hull_meV_per_atom": 83, "cohesive_energy_eV_per_atom": 3.98, "band_gap_eV": 0.0, "states_at_fermi_level_per_eV_per_atom": 0.46, "unenhanced_sommerfeld_coefficient_mJ_per_K2_per_mol_of_atoms": 1.08, "density_g_per_cm3": 4.56, "volume_Å3_per_atom": 27.88, "magnetic_order": "none", "dimensions_of_bonding": 3, "is_polar": true, "nearest_neighbours_Å": {"Rh–Si": 2.33, "Sr–Rh": 3.17, "Sr–Si": 3.19}, "neighbours": {"Sr1": "3 Rh (2 at 3.17 and 1 at 3.41 Å), 4 Si at 3.38 Å and 6 Sr (2 at 3.79 and 4 at 3.96 Å)", "Sr2": "3 Si (2 at 3.19 and 1 at 3.37 Å), 4 Rh at 3.39 Å and 6 Sr (2 at 3.79 and 4 at 3.96 Å)", "Rh": "2 Si at 2.33 Å (130° apart) and 7 Sr (2 at 3.17, 4 at 3.39 and 1 at 3.41 Å)", "Si": "2 Rh at 2.33 Å (130° apart) and 7 Sr (2 at 3.19, 1 at 3.37 and 4 at 3.38 Å)"}, "lowest_mixture_of_other_formulas": [{"formula": "SrRhSi", "space_group": "P4/nmm", "share_of_atoms": 0.75, "formation_energy_eV_per_atom": -0.847, "structure_is_from": "OQMD"}, {"formula": "Sr", "share_of_atoms": 0.25}], "energy_above_that_mixture_meV_per_atom": 83}, "structure": {"cell": {"a": 4.234, "b": 4.833, "c": 10.899}, "sites": [["Sr", "2a", 0, 0, 0], ["Sr", "2b", 0.5, 0, 0.2881], ["Rh", "2a", 0, 0, 0.6875], ["Si", "2b", 0.5, 0, 0.5976]], "relaxed_in": "r²SCAN", "before_relaxation": {"source": "a calculated one from the Alexandria database", "space_group": "Amm2", "cell": {"a": 4.167, "b": 4.865, "c": 11.06}, "sites": [["Sr", "2a", 0, 0, 0], ["Sr", "2b", 0.5, 0, 0.2872], ["Rh", "2a", 0, 0, 0.6933], ["Si", "2b", 0.5, 0, 0.5952]]}}, "notes_on_the_results": {"notes": ["Another structure of this formula, one from Alexandria in space group R3m, lies 39 meV per atom below the crystal. That structure has a formation energy of −0.591 eV per atom and 31.9 Å³ per atom, and is listed with 4 atoms in its primitive cell. On its own mesh of k-points, that structure's gap is zero in r²SCAN.", "No lower state came from starting with parallel or opposed spins."]}, "run_times": {"relaxation_and_ground_state": ["The learned potential PET-MAD, first guess at the structure, which DFT may not use (4 atoms): 10 s on 4 vCPUs (Intel Xeon).", "r²SCAN single point, 8 runs: from 6 s (4 atoms, 336 k-points, light settings) to 26 s (8 atoms, 168 k-points, spin-polarised, light settings) on 4 vCPUs, summing to 1.9 min.", "r²SCAN single point, 2 runs (8 atoms, spin-polarised, light settings): 8 s (192 k-points) and 9 s (168 k-points) on 16 vCPUs (Intel Xeon).", "r²SCAN relaxation (4 atoms, 336 k-points, 5 steps): 11 s on 4 vCPUs (AMD EPYC).", "r²SCAN relaxation (4 atoms, 1,920 k-points, 6 steps): 33 s on 16 vCPUs (Intel Xeon).", "r²SCAN single point with band energies (4 atoms, 420 k-points, bands at 302 k-points): 20 s on 4 vCPUs (Intel Xeon).", "Together these used 24 vCPU-minutes."]}}